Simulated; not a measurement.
{"formula": "CdGa4Sb4Se", "space_group": "R3m", "property": "point defect", "of": {"defect": "Se on Sb's site", "site": ["Sb", "3a", 0, 0, 0.9478]}, "method": {"name": "r²SCAN+rVV10 supercell at one k-point, searched from several starting structures in PBEsol, corrected for its size, and set against HSE06's band edges", "program": "VASP 6.6.1, with our DFT code for the band edges and the permittivity, and pydefect 0.10.1 for the correction"}, "notes": ["Only the nearest neighbours are listed, so longer bonds may be left out.", "The remaining notes are on the crystal's structure and ground state.", "The ground state's two gaps alone don't show whether spin–orbit coupling has inverted the bands.", "With spin–orbit coupling a gap in r²SCAN+rVV10 is usually too narrow, unless the bands are inverted, so it needn't be nearer the real one than the gap without."], "caution": "Some of these results are doubtful; see the notes after them.", "structure": {"cell": {"a": 4.312, "c": 53.007}, "sites": [["Cd", "3a", 0, 0, 0], ["Ga", "3a", 0, 0, 0.1981], ["Ga", "3a", 0, 0, 0.3986], ["Ga", "3a", 0, 0, 0.5979], ["Ga", "3a", 0, 0, 0.7982], ["Sb", "3a", 0, 0, 0.1481], ["Sb", "3a", 0, 0, 0.5479], ["Sb", "3a", 0, 0, 0.7481], ["Sb", "3a", 0, 0, 0.9478], ["Se", "3a", 0, 0, 0.3526]], "relaxed_in": "r²SCAN+rVV10", "starting_structure": "a calculated one, made by putting other elements into a structure from the Materials Project or the Crystallography Open Database and relaxing it with the learned potential PET-OMat"}, "values": {"host_band_gap_eV": 0.8, "stable_charges": [1, 0], "transition_levels": [{"charges": "+1/0", "above_valence_band_eV": 0.79, "below_conduction_band_eV": 0.01, "kind": "shallow donor"}], "formation_energy_with_fermi_level_at_valence_band_top_eV": {"+1": 0.15, "0": 0.94}, "formation_energy_with_fermi_level_in_mid_gap_eV": 0.55, "growth_for_these_energies": {"favours_the_defect": "most", "chemical_potentials_from_elements_at_0_K_eV": {"Se": -0.97, "Sb": -0.04}, "in_equilibrium_with": ["the phases into which the crystal would decompose, in its place", "solid GaSb from the Materials Project", "solid GaSe from the Materials Project"]}, "opposite_growth": {"chemical_potentials_from_elements_at_0_K_eV": {"Se": -1.29, "Sb": 0.0}, "in_equilibrium_with": ["the phases into which the crystal would decompose, in its place", "solid CdSe from the Materials Project", "solid CdSb from the Materials Project"], "adds_to_formation_energy_eV": 0.35}}, "ground_state": {"method": "r²SCAN+rVV10", "program": "our DFT code", "energy_above_hull_meV_per_atom": 7, "magnetic_order": "none"}, "notes_on_the_results": {"notes": ["Charges from +1 to −1 were calculated, in a supercell of 70 atoms whose images lie 11.4 Å apart. There, at one mean-value k-point, away from Γ, VASP relaxed 13 defect structures with PBEsol, and then, with r²SCAN+rVV10, the best at each charge that the defect held. A relaxation stops, often at its first step in the second functional, once it is predicted to gain under 4 meV more in the first or 8 meV in the second, and that gain is counted. One that runs out of steps may have up to 50 meV left. The size correction (after Kumagai and Oba) uses a static permittivity of 13.3, from our DFT code's perturbation theory with r²SCAN. That functional gives this crystal a direct gap of only 0.47 eV, so the permittivity is a rough one, from a coarse k-mesh that avoids the points of high symmetry. Of three sites it is on the one that is lowest at a charge of +1, by 0.12 and 0.27 eV in PBEsol. Its other charges were started only there, and on another site its levels may differ. Of the four sites that Sb has, only three were calculated.", "Aligned by the mean electrostatic potential, HSE06's valence-band top lies 0.13 eV below r²SCAN+rVV10's, and its conduction-band bottom 0.22 eV above r²SCAN+rVV10's, whose gap is 0.44 eV with the supercell's settings. These values leave out spin–orbit coupling, which narrows the ground state's gap by 0.21 eV. Unless it is said below, a deep level stays put while those edges move, so its depth changes by that edge's shift.", "The level (+1/0) is shallow: no deeper state of its electron was found by a search that began in PBEsol, and a hydrogen-like model with a calculated band mass of 0.076 free-electron masses binds it by under 0.01 eV.", "At a charge of +1, it has 3 Ga at 2.58 to 2.63 Å and 1 Cd at 2.75 Å, where Sb had 3 Ga at 2.64 Å and 1 Cd at 2.77 Å.", "These energies put the crystal 7 meV per atom above its competing phases of other formulas, which is within the functional's error, so it is taken as level with them, which narrows the chemical potentials' range or fixes them.", "At a charge of −1 the extra electrons spread widely from each of the search's usual starting structures that settled in PBEsol, whose conduction band lies too low. So four distorted starting structures were relaxed again at a k-point where that band lies 0.45 eV higher. The lowest structure that kept those electrons localised was relaxed in r²SCAN+rVV10 at the usual k-point, and kept them there too.", "With the Fermi level at the valence-band top, the formation energy is 2.75 eV at a charge of −1. By these runs that charge is never stable, and in a larger cell the defect may not keep it.", "The remaining notes are on the crystal's structure and ground state.", "In r²SCAN+rVV10, a gap as narrow as this crystal's is often half the real one, or less."], "on_the_method": {"known_error": "This sort of defect wasn't checked systematically, but donors' levels deeper than 0.1 eV were 0.4 eV from measured ones on average, and anion vacancies' 0.6 eV; formation energies were 0.5 eV off for Schottky and Frenkel pairs, nearly all in halides, and a like calculation of neutral oxygen vacancies was 0.8 eV off."}}, "run_times": {"this_property": ["Our DFT code, r²SCAN single point, 2 runs (10 atoms): 5 s (49 k-points) and 10 s (169 k-points) on 4 vCPUs (AMD EPYC 9R45).", "Our DFT code, r²SCAN single point with band energies, 2 runs (10 atoms, 100 k-points): 11 s (bands at 20 k-points) and 19 s (bands at 55 k-points) on 4 vCPUs.", "Our DFT code, HSE06 single point with band energies (10 atoms, 64 k-points, bands at 3 k-points): 2.7 min on 16 vCPUs (AMD EPYC).", "Our DFT code, r²SCAN single point with band energies (10 atoms, 100 k-points, bands at 4 k-points): 11 s on 4 vCPUs (AMD EPYC).", "Our DFT code, r²SCAN DFPT permittivity and Born charges with their ground state (10 atoms, 25 k-points): 5.5 min on 4 vCPUs (AMD EPYC).", "Our DFT code, r²SCAN DFPT Γ-point phonons with their ground state (10 atoms, 25 k-points): 6.0 min on 16 vCPUs (AMD EPYC).", "pydefect, finite-size charge corrections, 13 runs: 2 to 4 s each on 4 vCPUs (AMD EPYC), summing to 38 s.", "Its runs, timed or not, include those on the perfect crystal, and any on an element, but not those behind its hull of competing phases."]}}